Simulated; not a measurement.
{"formula": "TlBiSnCl6", "space_group": "P4_2nm", "property": "electric field gradients and quadrupole couplings", "method": {"name": "r²SCAN+rVV10", "program": "dft", "known_error": "In our tests on 74 crystals, 83 quadrupole couplings of various elements lay typically 10% from the measured ones, and within 25% four times in five, though small ones can be far off."}, "notes": ["The gradients are for atoms at rest. Vzz is the tensor's principal value of largest size. A coupling is the size of eQVzz/h, for the isotope's tabulated quadrupole moment Q (Stone, IAEA, INDC(NDS)-0833, 2021, and for Bi arXiv:2503.19488). A site's number counts its element's sites in the structure's order. The gradients are calculated with harder PAW data than usual, which can change the gradients at elements other than Bi by about a tenth.", "Spin–orbit coupling is left out, which can move the gradients at and beside Tl, Bi and Sn. In our tests it moved some heavy elements' by next to nothing, and Bi's in Bi₂Se₃ by over half.", "The remaining notes are on the crystal's structure and ground state.", "Without spin–orbit coupling, the gap in r²SCAN+rVV10 of a compound of Pb, Bi or Po can be far wider than the real one, as it is in PbTe and Bi₂Te₃.", "With spin–orbit coupling a gap in r²SCAN+rVV10 is usually too narrow, so it needn't be nearer the real one than the gap without."], "caution": "Some of these results are doubtful; see the notes after them.", "structure": {"cell": {"a": 6.853, "c": 12.695}, "sites": [["Tl", "2a", 0, 0, 0], ["Bi", "2a", 0, 0, 0.3338], ["Sn", "2a", 0, 0, 0.6713], ["Cl", "4c", 0.1801, 0.1801, 0.501], ["Cl", "4c", 0.2089, 0.2089, 0.1903], ["Cl", "4c", 0.2222, 0.2222, 0.8216]], "relaxed_in": "r²SCAN+rVV10", "starting_structure": "a calculated one from the Alexandria database"}, "values": {"sites": {"Tl": {"Vzz_1e21_V_per_m2": -1.79, "asymmetry": 0.87}, "Bi": {"Vzz_1e21_V_per_m2": -8.26, "asymmetry": 0.86, "Vzz_axis": "at right angles to c (towards a neighbouring Cl)", "isotope": "209Bi", "quadrupole_coupling_size_MHz": 84.3, "highest_NQR_line_MHz": 13.2}, "Sn": {"Vzz_1e21_V_per_m2": -2.56, "asymmetry": 0.3}, "Cl1": {"Vzz_1e21_V_per_m2": -8.59, "asymmetry": 0.63, "isotope": "35Cl", "quadrupole_coupling_size_MHz": 17.0, "highest_NQR_line_MHz": 9.02}, "Cl2": {"Vzz_1e21_V_per_m2": 12.6, "asymmetry": 0.53, "isotope": "35Cl", "quadrupole_coupling_size_MHz": 24.9, "highest_NQR_line_MHz": 13.0}, "Cl3": {"Vzz_1e21_V_per_m2": 12.1, "asymmetry": 0.47, "isotope": "35Cl", "quadrupole_coupling_size_MHz": 23.9, "highest_NQR_line_MHz": 12.4}}}, "ground_state": {"method": "r²SCAN+rVV10", "program": "dft", "energy_above_hull_meV_per_atom": 78, "magnetic_order": "none"}, "notes_on_the_results": {"notes": ["By Löwdin's projections, Bi's p orbital along the axis of Vzz holds 0.61 electrons, and the two across it 0.59 each on average. These counts move charge from anions to cations, so they compare only between sites with like neighbours, and to about 0.03 electron. In our tests an imbalance of under 0.2 electron followed the gradient poorly.", "Where the asymmetry is near 1, Vzz's sign and axis say little."]}, "run_times": {"this_property": ["r²SCAN+rVV10 single point with electric field gradients (18 atoms, 64 k-points, 800 eV cutoff): 3.8 min on 4 vCPUs (Intel Xeon).", "r²SCAN+rVV10 single point (18 atoms, 64 k-points): 99 s on 4 vCPUs (Intel Xeon).", "Together these used 22 vCPU-minutes."]}}